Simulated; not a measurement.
{"formula": "Ni2PdS4", "space_group": "Fd-3m", "property": "relaxed structure and formation energy", "method": {"name": "r²SCAN", "program": "dft", "known_error": "On magnetic metals in our tests, it missed measured formation enthalpies by 0.08 eV per atom and volumes by 2% on average. Its competing phases and elements may have used any of our builds. Put on one zero, their energies agreed within 0.13 meV per atom in nine of ten, but about one magnetic run in fifty ended in another state."}, "notes": ["A learned potential took the relaxation's first steps, and DFT finished it. No distortion of lower symmetry was looked for, except any that an order of spins or orbitals brings, so the crystal may be unstable against one.", "The hull is built from a list of measured and predicted phases of these elements, in the same method. Most of those were relaxed by a learned potential and then loosely by DFT, which in a few left the potential's cell as it was.", "In our tests the cohesive energies of 22 transition metals missed by 0.4 eV per atom on average, and a compound carries its elements' errors in proportion.", "The states at the Fermi level are averaged over about 0.1 eV.", "Our list of phases has no other structure of this formula, so none was compared."], "caution": "Some of these results are doubtful; see the notes after them.", "values": {"formation_energy_eV_per_atom": -0.419, "energy_above_hull_meV_per_atom": 49, "cohesive_energy_eV_per_atom": 4.02, "band_gap_eV": 0.0, "states_at_fermi_level_per_eV_per_atom": 0.45, "unenhanced_sommerfeld_coefficient_mJ_per_K2_per_mol_of_atoms": 1.06, "density_g_per_cm3": 5.23, "volume_Å3_per_atom": 15.96, "magnetic_order": "ferromagnetic", "kind_of_order_is_decided_in_this_method": false, "net_moment_μB_per_formula_unit": 0.25, "dimensions_of_bonding": 3, "is_polar": false, "nearest_neighbours_Å": {"Ni–S": 2.28, "Pd–S": 2.32}, "neighbours": {"Ni": "6 S at 2.28 Å [NiS₆ octahedron, angles 83 to 97°]", "Pd": "4 S at 2.32 Å [PdS₄ tetrahedron]", "S": "3 Ni at 2.28 Å and 1 Pd at 2.32 Å"}, "shortest_distances_of_other_pairs_Å": {"Ni–Ni": 3.41, "Ni–Pd": 3.99}, "lowest_mixture_of_other_formulas": [{"formula": "NiPd3S4", "space_group": "P4_2/m", "share_of_atoms": 0.381, "formation_energy_eV_per_atom": -0.482, "structure_is_from": "our own calculations"}, {"formula": "Ni3S4", "space_group": "Fd-3m", "share_of_atoms": 0.333, "formation_energy_eV_per_atom": -0.484, "structure_is_from": "the Materials Project"}, {"formula": "NiS2", "space_group": "Pa-3", "share_of_atoms": 0.286, "formation_energy_eV_per_atom": -0.429, "structure_is_from": "the Materials Project"}], "energy_above_that_mixture_meV_per_atom": 49}, "structure": {"origin_choice": 2, "cell": {"a": 9.632}, "sites": [["Ni", "16c", 0, 0, 0], ["Pd", "8b", 0.375, 0.375, 0.375], ["S", "32e", 0.2359, 0.2359, 0.2359]], "relaxed_in": "r²SCAN", "before_relaxation": {"source": "a calculated one from the Alexandria database", "space_group": "Fd-3m", "origin_choice": 2, "cell": {"a": 9.695}, "sites": [["Ni", "16c", 0, 0, 0], ["Pd", "8b", 0.375, 0.375, 0.375], ["S", "32e", 0.2353, 0.2353, 0.2353]]}}, "notes_on_the_results": {"notes": ["Through its 6 S, Ni shares edges with 6 Ni, and corners with 6 Pd. Through its 4 S, Pd shares corners with 12 Ni.", "The formation energy is relative to ferromagnetic fcc Ni, fcc Pd (ferromagnetic in r²SCAN, unlike the real metal; the moments lower that metal by about 10 meV per Pd atom) and orthorhombic S₈.", "The magnetic order is undecided, since the lowest states are too close to rank with confidence. DFT often gives a metal weak moments that the real one lacks, so this one's may not be real."]}, "run_times": {"relaxation_and_ground_state": ["The learned potential PET-OMat, first guess at the structure, which DFT may not use (14 atoms): 12 s on 4 vCPUs (AMD EPYC).", "r²SCAN single point, 7 runs (14 atoms): from 5 s (5×5×5 k-mesh, light settings) to 15 s (432 k-points, spin-polarised) on 4 vCPUs (AMD EPYC), summing to 63 s.", "r²SCAN single point, 2 runs (28 atoms, 108 k-points, spin-polarised, light settings): 38 to 51 s each on 16 vCPUs (AMD EPYC).", "r²SCAN relaxation (14 atoms, 6×6×6 k-mesh, spin-polarised, 5 steps): 16 s on 16 vCPUs (AMD EPYC).", "r²SCAN single point with band energies (14 atoms, 432 k-points, bands at 45 k-points, spin-polarised): 12 s on 16 vCPUs (AMD EPYC).", "Together these used 36 vCPU-minutes."]}}